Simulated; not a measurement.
{"formula": "RbK3Te2", "space_group": "P-4m2", "property": "orbital make-up of the electronic states", "method": {"name": "r²SCAN+rVV10, with Löwdin's projections of the states", "program": "our DFT code", "known_error": "In our tests on 61 crystals, our DFT code and VASP agreed within 0.05 eV on a centre and 1 point on a share nine times in ten, but another choice of orbitals often changes a share by 10 to 60% of itself, and typically moves a centre by 0.1 eV, or by 0.3 for an early metal's d and 0.7 for a metal's p."}, "notes": ["Our DFT code projects the states on free atoms' orbitals, made orthogonal by Löwdin's method, and our own script averages over energy, so counts and shares are approximate.", "A shell's centre is the mean energy of the middle 80% of its filled states, over all its element's atoms, and its marks are the means around their 10% and 90% points. Its count includes its share of the bonds, so a formally empty shell has one too.", "Energies are from the valence-band top, and states are counted down to −17 eV. A shell may have gaps between its marks, so its centre is a mean and needn't be a level. Weight in a distant band can pull a mark far out, and the centre too.", "The shares of the highest filled and the lowest empty state are means over any states that are degenerate with them. Those within 0.3 eV can differ, since a flatter band nearby can outweigh that state.", "These states are calculated without spin–orbit coupling, which would split Rb 4p and Te 5p.", "The remaining notes are on the crystal's structure and ground state.", "The gap in r²SCAN+rVV10 is typically 20 to 30% too narrow, by our tests.", "With spin–orbit coupling a gap in r²SCAN+rVV10 is usually too narrow, so it needn't be nearer the real one than the gap without."], "caution": "Some of these results are doubtful; see the notes after them.", "structure": {"cell": {"a": 5.809, "c": 8.216}, "sites": [["Rb", "1a", 0, 0, 0], ["K", "1b", 0.5, 0.5, 0], ["K", "1c", 0.5, 0.5, 0.5], ["K", "1d", 0, 0, 0.5], ["Te", "2g", 0, 0.5, 0.2569]], "relaxed_in": "r²SCAN+rVV10", "starting_structure": "a calculated one from the Open Quantum Materials Database"}, "values": {"filled_shells": {"Rb 4p": {"electrons_per_atom": 6.0, "centre_eV": -10.69, "lower_mark_eV": -10.8, "upper_mark_eV": -10.6}, "K 3p": {"electrons_per_atom": 6.0, "centre_eV": -13.52, "lower_mark_eV": -13.7, "upper_mark_eV": -13.4}, "Te 5s": {"electrons_per_atom": 1.8, "centre_eV": -8.67, "lower_mark_eV": -8.9, "upper_mark_eV": -8.6}, "Te 5p": {"electrons_per_atom": 5.4, "centre_eV": -0.26, "lower_mark_eV": -0.7, "upper_mark_eV": -0.1}}, "shares_within_0.3_eV_of_the_valence_band_top_percent": {"Te 5p": 95, "the rest": 5}, "shares_within_0.3_eV_of_the_conduction_band_bottom_percent": {"Te 5s": 18, "Te 5p": 4, "the rest": 77}, "shares_of_the_highest_filled_state_percent": {"Te 5p": 97, "the rest": 3}, "shares_of_the_lowest_empty_state_percent": {"Te 5s": 20, "the rest": 80}}, "ground_state": {"method": "r²SCAN+rVV10", "program": "our DFT code", "energy_above_hull_meV_per_atom": 19, "magnetic_order": "none"}, "notes_on_the_results": {"notes": ["The highest energy at which Rb 4p holds most of the states is −10.63 eV, and the next band begins 1.75 eV above that. The highest energy at which K 3p holds most of the states is −13.33 eV, and the next band begins 2.55 eV above that.", "The rest of the states lies in shells that aren't named, such as most elements' outer s, or in no orbital, as between the atoms. At the conduction-band bottom it is so large that the named shells are a poor description. Most metals' empty p shells aren't projected on, so their neighbours' counts and shares take in part of that weight."]}, "run_times": {"this_property": ["Our DFT code, r²SCAN+rVV10 single point with density of states (6 atoms, 75 k-points, 700-point k-mesh for the density of states): 17 s on 16 vCPUs (Intel Xeon)."]}}